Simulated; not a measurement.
{"formula": "Ca2Pd4Al3", "space_group": "Cmce", "property": "optical response and colour of a metal", "method": {"name": "r²SCAN", "program": "dft", "known_error": "In our tests on 21 metals, its reflectance near 633 nm missed the measured one by 4 percentage points in the median, but by 19 to 28 in copper, TiN and AuAl₂, and in an earlier test by 38 in VN."}, "notes": ["The spectrum is that of independent particles, without local fields or spin–orbit coupling. The free electrons' damping isn't calculated, but taken as 0.1 eV. The transitions between bands are smeared by 0.1 eV, and their lifetimes, which would smooth peaks and dips, are left out.", "A reflectance is a flat surface's at normal incidence, and the colour is that of its mirror reflection in daylight. They and ε are means over polarisations. The film is free-standing and has that mean ε, and the sunlight is AM1.5G. The sphere is far smaller than the wavelength, and a value for a range is a mean over photon energy.", "The lowest plasmon is taken as the first energy at which ε₁ rises through zero with an ε₂ under 2, or under 5 if that zero is sharp. The strongest peak of energy loss can lie far higher. Over 8 eV ε₁ often grazes zero, so the plasmon can be many eV wide, and another zero could have counted. Its energy hasn't been tested against measurement."], "values": {"unscreened_plasma_energy_of_free_electrons_eV": 3.78, "least_unscreened_plasma_energy_over_polarisations_eV": 3.41, "polarisation_of_plasmon_and_onset": "along c", "lowest_plasmon_eV": 12.7, "interband_onset_eV": null, "reflectance_percent": {"450 nm": 52, "550 nm": 58, "633 nm": 64, "650 nm": 65}, "permittivity_at_633_nm": {"ε1": -8.9, "ε2": 12}, "interband_ε2": {"0.5 eV": 113, "0.75 eV": 68, "1 eV": 36, "1.25 eV": 26, "1.5 eV": 19, "2 eV": 12, "3 eV": 7.5, "5 eV": 5.2}, "plasmonic_quality_−ε1/ε2_at_633_nm": 0.74, "colour_CIELAB": {"L*": 81, "a*": 2, "b*": 7, "C*": 7}, "sunlight_absorbed_by_an_opaque_piece_percent": 33, "daylight_through_a_10_nm_film_percent": 37, "width_of_hyperbolic_range_eV": 0.0, "absorption_of_a_small_sphere_in_water_um2_per_um3": {"400 to 700 nm": 27, "700 to 1350 nm": 4.7}, "mean_interband_ε2_from_800_to_2500_nm": 48}, "structure": {"cell": {"a": 5.67, "b": 15.255, "c": 7.496}, "sites": [["Ca", "8f", 0, 0.1059, 0.4123], ["Pd", "8e", 0.25, 0.4361, 0.25], ["Pd", "8f", 0, 0.1823, 0.019], ["Al", "4a", 0, 0, 0], ["Al", "8e", 0.25, 0.2711, 0.25]], "relaxed_in": "r²SCAN", "starting_structure": "a calculated one from the Alexandria database"}, "ground_state": {"method": "r²SCAN", "program": "dft", "energy_above_hull_meV_per_atom": 10, "magnetic_order": "none"}, "notes_on_the_results": {"notes": ["The free electrons' plasma energy is 3.78 eV (3.9 along a, 3.4 along b and 4.0 along c). The plasmon is given for light polarised along c, where the crystal conducts best. That polarisation's ε₁ first rises through zero at 8.02 eV, but with an ε₂ of 2.8 that is too damped to count as a plasmon. With such a loss a zero counts only if its width is under a fifth of its energy, and this one's width is 4.63 eV. The lowest zero that is sharp, or has little loss, is the plasmon at 12.70 eV.", "For light polarised along c, the ε₂ of the transitions between bands is already over 1 at 0.3 eV, the lowest energy that is looked at, so no onset is given. A clear window, in which it stays under 1 just above the plasmon, is looked for only where the plasmon lies under 5 eV.", "At 633 nm, depending on the polarisation, it reflects 58% along a, 66% along b and 67% along c, a contrast of 9 points.", "The absorption of a small sphere of it in water has no strong, clear peak between 0.5 and 5 eV, but rises to 76 μm² per μm³ by 5 eV. The sphere's plasmon needs ε₁ near −3.5 and a small ε₂.", "From 4.23 eV to 5.11 eV, ε₁ is negative for one polarisation and positive for another, and that is the widest of several such stretches. But to count as hyperbolic it has to be larger in size than ε₂ in both, and no such range is 0.05 eV wide. Within that stretch it comes nearest at 4.52 eV, where ε is −0.96 + 4.6i along a, 0.85 + 5.2i along b and −0.86 + 5.7i along c."]}, "run_times": {"this_property": ["r²SCAN single point with independent-particle optics (18 atoms, 192 k-points, 96-point k-mesh for the optics, 258 bands, k·p interpolation between the k-points): 85 s on 16 vCPUs (AMD EPYC)."]}}